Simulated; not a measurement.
{"formula": "Pd9GaSn2", "space_group": "P4/mmm", "property": "relaxed structure and formation energy", "method": {"name": "r²SCAN", "program": "dft", "known_error": "On alloys and other crystals with few anions or none in our tests, it missed measured formation enthalpies by 0.05 eV per atom and volumes by 1.5% on average. Its competing phases and elements may have used any of our builds. Put on one zero, their energies agreed within 0.13 meV per atom in nine of ten, but about one magnetic run in fifty ended in another state."}, "notes": ["A learned potential took the relaxation's first steps, and DFT finished it. No distortion of lower symmetry was looked for, except any that an order of spins or orbitals brings, so the crystal may be unstable against one.", "The values with spin–orbit coupling rest on a further run, with no atom moved. All the others leave it out.", "The hull is built from a list of measured and predicted phases of these elements, in the same method. Most of those were relaxed by a learned potential and then loosely by DFT, which in a few left the potential's cell as it was.", "In our tests the cohesive energies of 22 transition metals missed by 0.4 eV per atom on average, and a compound carries its elements' errors in proportion.", "The states at the Fermi level are averaged over about 0.1 eV.", "A label such as Pd1 counts that element's sites, in the structure's order.", "The formation energy is relative to fcc Pd (ferromagnetic in r²SCAN, unlike the real metal; the moments lower that metal by about 10 meV per Pd atom), α-Ga and grey Sn.", "Our list of phases has no other structure of this formula, so none was compared.", "r²SCAN puts grey tin, the reference for Sn, about 0.1 eV per atom too far below white tin, the metal (against the real difference in Mehl et al., arXiv:2010.07168). So a metal's formation energy can be about 0.1 eV too high for each Sn atom, as our fit to measured intermetallics also finds, with a wide scatter. That changes its energy above the hull only where elemental Sn is a competing phase."], "structure": {"cell": {"a": 3.977, "c": 11.815}, "sites": [["Pd", "1a", 0, 0, 0], ["Pd", "2e", 0, 0.5, 0.5], ["Pd", "2g", 0, 0, 0.3302], ["Pd", "4i", 0, 0.5, 0.1591], ["Ga", "1c", 0.5, 0.5, 0], ["Sn", "2h", 0.5, 0.5, 0.328]], "relaxed_in": "r²SCAN", "before_relaxation": {"source": "a calculated one from the Alexandria database", "space_group": "P4/mmm", "cell": {"a": 4.008, "c": 11.957}, "sites": [["Pd", "1a", 0, 0, 0], ["Pd", "2e", 0, 0.5, 0.5], ["Pd", "2g", 0, 0, 0.3307], ["Pd", "4i", 0, 0.5, 0.1597], ["Ga", "1c", 0.5, 0.5, 0], ["Sn", "2h", 0.5, 0.5, 0.328]]}}, "values": {"formation_energy_eV_per_atom": -0.477, "energy_above_hull_meV_per_atom": 26, "cohesive_energy_eV_per_atom": 4.33, "band_gap_eV": 0.0, "states_at_fermi_level_per_eV_per_atom": 0.65, "unenhanced_sommerfeld_coefficient_mJ_per_K2_per_mol_of_atoms": 1.52, "density_g_per_cm3": 11.24, "volume_Å3_per_atom": 15.57, "magnetic_order": "none", "formation_energy_with_spin_orbit_eV_per_atom": -0.473, "band_gap_with_spin_orbit_eV": 0.0, "states_at_fermi_level_with_spin_orbit_per_eV_per_atom": 0.62, "dimensions_of_bonding": 3, "is_polar": false, "nearest_neighbours_Å": {"Pd–Ga": 2.74, "Pd–Pd": 2.74, "Pd–Sn": 2.81}, "neighbours": {"Pd1": "8 Pd at 2.74 Å and 4 Ga at 2.81 Å [cuboctahedron]", "Pd2": "8 Pd (4 at 2.81 and 4 at 2.82 Å) and 4 Sn at 2.84 Å [cuboctahedron]", "Pd3": "4 Sn at 2.81 Å and 8 Pd (4 at 2.82 and 4 at 2.84 Å) [cuboctahedron]", "Pd4": "8 Pd (2 at 2.74, 4 at 2.81 and 2 at 2.84 Å), 2 Ga at 2.74 Å and 2 Sn at 2.82 Å [cuboctahedron]", "Ga": "12 Pd (8 at 2.74 and 4 at 2.81 Å) [cuboctahedron]", "Sn": "12 Pd (4 at 2.81, 4 at 2.82 and 4 at 2.84 Å) [cuboctahedron]"}, "shortest_distances_of_other_pairs_Å": {"Ga–Sn": 3.88, "Ga–Ga": 3.98, "Sn–Sn": 3.98}, "lowest_mixture_of_other_formulas": [{"formula": "Pd3Sn", "space_group": "Pm-3m", "share_of_atoms": 0.6, "formation_energy_eV_per_atom": -0.5, "structure_is_from": "the Materials Project"}, {"formula": "Pd13Ga5", "space_group": "C2/m", "share_of_atoms": 0.3, "formation_energy_eV_per_atom": -0.558, "structure_is_from": "the Materials Project"}, {"formula": "Pd5Sn", "space_group": "Cmme", "share_of_atoms": 0.1, "formation_energy_eV_per_atom": -0.353, "structure_is_by_analogy": true}], "energy_above_that_mixture_meV_per_atom": 26}, "notes_on_the_results": {"notes": ["The relaxed crystal is itself among the listed phases, one from Alexandria.", "No lower state came from starting with parallel spins."]}, "run_times": {"relaxation_and_ground_state": ["The learned potential PET-MAD, first guess at the structure, which DFT may not use (12 atoms): 17 s on 4 vCPUs (Intel Xeon).", "r²SCAN single point, 5 runs (12 atoms): from 10 s (243 k-points, light settings) to 24 s (486 k-points) on 4 vCPUs (AMD EPYC), summing to 86 s.", "r²SCAN relaxation (12 atoms, 196 k-points, 5 steps): 11 s on 16 vCPUs (Intel Xeon).", "r²SCAN single point with band energies (12 atoms, 256 k-points, bands at 126 k-points): 19 s on 16 vCPUs (AMD EPYC).", "r²SCAN single point with density of states (12 atoms, 150 k-points, 1,200-point k-mesh for the density of states): 13 s on 16 vCPUs (AMD EPYC).", "r²SCAN+SOC single point with density of states (12 atoms, 150 k-points, 1,200-point k-mesh for the density of states): 32 s on 16 vCPUs (AMD EPYC).", "Together these used 27 vCPU-minutes."]}}